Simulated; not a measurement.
{"formula": "N2H3I3", "space_group": "P2_1/m", "property": "electric field gradients and quadrupole couplings", "method": {"name": "r²SCAN+rVV10", "program": "dft", "known_error": "In our tests on 74 crystals, 83 quadrupole couplings of various elements lay typically 10% from the measured ones, and within 25% four times in five, though small ones can be far off."}, "notes": ["The gradients are for atoms at rest. Vzz is the tensor's principal value of largest size. A coupling is the size of eQVzz/h, for the isotope's tabulated quadrupole moment Q (Stone, IAEA, INDC(NDS)-0833, 2021). A site's number counts its element's sites in the structure's order.", "Spin–orbit coupling is left out, which can move the gradients at and beside I. In our tests it moved some heavy elements' by next to nothing, and Bi's in Bi₂Se₃ by over half.", "Our tests had no ²H, and no ¹⁴N in a molecule. Where water or a CH₃, NH₃ or NH₄ group turns, a measured coupling is an average, and can be far smaller."], "caution": "The crystal's structure or ground state is in some doubt; see the notes after the results.", "values": {"sites": {"N1": {"Vzz_1e21_V_per_m2": 3.98, "asymmetry": 0.69, "isotope": "14N", "quadrupole_coupling_size_MHz": 1.97, "highest_NQR_line_MHz": 1.81}, "N2": {"Vzz_1e21_V_per_m2": -4.61, "asymmetry": 0.04, "isotope": "14N", "quadrupole_coupling_size_MHz": 2.28, "highest_NQR_line_MHz": 1.73}, "H1": {"Vzz_1e21_V_per_m2": 3.54, "asymmetry": 0.08, "isotope": "2H", "quadrupole_coupling_size_MHz": 0.244, "highest_NQR_line_MHz": 0.188}, "H2": {"Vzz_1e21_V_per_m2": 3.52, "asymmetry": 0.08, "isotope": "2H", "quadrupole_coupling_size_MHz": 0.243, "highest_NQR_line_MHz": 0.187}, "I1": {"Vzz_1e21_V_per_m2": 152, "asymmetry": 0.03, "Vzz_axis": "towards a neighbouring N", "isotope": "127I", "quadrupole_coupling_size_MHz": 2534, "highest_NQR_line_MHz": 760}, "I2": {"Vzz_1e21_V_per_m2": 137, "asymmetry": 0.0, "Vzz_axis": "towards a neighbouring N", "isotope": "127I", "quadrupole_coupling_size_MHz": 2281, "highest_NQR_line_MHz": 684}, "I3": {"Vzz_1e21_V_per_m2": 146, "asymmetry": 0.26, "Vzz_axis": "towards a neighbouring N", "isotope": "127I", "quadrupole_coupling_size_MHz": 2437, "highest_NQR_line_MHz": 722}}}, "structure": {"cell": {"a": 6.213, "b": 7.51, "c": 7.032, "beta": 98}, "sites": [["N", "2e", 0.0469, 0.25, 0.8193], ["N", "2e", 0.5448, 0.25, 0.2633], ["H", "2e", 0.3907, 0.25, 0.2967], ["H", "4f", 0.4343, 0.6398, 0.8161], ["I", "2a", 0, 0, 0], ["I", "2e", 0.3657, 0.25, 0.7363], ["I", "2e", 0.8166, 0.25, 0.5532]], "relaxed_in": "r²SCAN+rVV10", "starting_structure": "a measured one from the Crystallography Open Database"}, "ground_state": {"method": "r²SCAN+rVV10", "program": "dft", "energy_above_hull_meV_per_atom": 397, "magnetic_order": "none"}, "notes_on_the_results": {"notes": ["By Löwdin's projections, I1's p orbital along the axis of Vzz holds 0.89 electrons, and the two across it 1.97 each on average; I2's p orbital along the axis of Vzz holds 0.98 electrons, and the two across it 1.95 each on average; I3's p orbital along the axis of Vzz holds 0.89 electrons, and the two across it 1.90 each on average. These counts move charge from anions to cations, so they compare only between sites with like neighbours, and to about 0.03 electron. In our tests such counts followed large changes of a gradient, but not always those of about 10%.", "The remaining notes are on the crystal's structure and ground state.", "At its size, the gap in r²SCAN+rVV10 is typically 20 to 40% too narrow, by our tests, and can be under half the real one."]}, "run_times": {"this_property": ["r²SCAN+rVV10 single point with electric field gradients (16 atoms, 120 k-points): 10 s on 16 vCPUs (AMD EPYC).", "r²SCAN+rVV10 single point (16 atoms, 120 k-points): 16 s on 16 vCPUs (AMD EPYC).", "Together these used 6.9 vCPU-minutes."]}}